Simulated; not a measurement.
{"formula": "PdCrTaO6", "space_group": "P4_2nm", "property": "magnetic ground state among collinear orders", "method": {"name": "r²SCAN+U (U = 1 eV on Cr)", "program": "dft", "known_error": "On oxides and halides with a U in our tests, it told rightly whether a magnet has a net moment or is an antiferromagnet in 158 of 184, missed measured ordered moments by 0.3 μB on average, and gave an order to 10 of 11 that really have none. Its competing phases and elements may have used any of our builds. Put on one zero, their energies agreed within 0.13 meV per atom in nine of ten, but about one magnetic run in fifty ended in another state."}, "notes": ["The moments are spins alone, and a site's is that within a sphere whose radius is about 0.4 of its atom's shortest bond.", "The values with spin–orbit coupling rest on a further run, with no atom moved and the spins started along c. All the others leave it out.", "In our tests on oxides, the gap in r²SCAN with a U missed measured ones by 0.5 eV on average, and was about as often too wide as too narrow."], "caution": "Some of these results are doubtful; see the notes after them.", "values": {"magnetic_order": "antiferromagnetic", "kind_of_order_is_decided_in_this_method": true, "net_moment_μB_per_formula_unit": 0.0, "site_moments_μB": {"Cr": [2.35, -2.35]}, "with_spin_orbit": {"sizes_of_spin_moments_μB": {"Cr": 2.35}}, "without_it_on_the_same_k_points": {"sizes_of_spin_moments_μB": {"Cr": 2.35}}, "list_of_orders": [{"order": "the ground state's order (spins opposed in half of the Cr–Cr pairs at 4.61 Å and half at 5.61 Å)", "energy_meV_per_magnetic_atom": -13.2}, {"order": "spins opposed in none of the Cr–Cr pairs at 4.61 Å and all at 5.61 Å", "energy_meV_per_magnetic_atom": -8.8}, {"order": "spins opposed in all of the Cr–Cr pairs at 4.61 Å and half at 5.61 Å", "energy_meV_per_magnetic_atom": -6.3}, {"order": "spins opposed in none of the Cr–Cr pairs at 4.61 Å and half at 5.61 Å", "energy_meV_per_magnetic_atom": -4.6}, {"order": "parallel spins", "energy_meV_per_magnetic_atom": 0}]}, "structure": {"cell": {"a": 4.612, "c": 9.13}, "sites": [["Pd", "2a", 0, 0, 0], ["Cr", "2a", 0, 0, 0.3339], ["Ta", "2a", 0, 0, 0.6654], ["O", "4c", 0.1934, 0.1934, 0.1695], ["O", "4c", 0.1955, 0.1955, 0.5022], ["O", "4c", 0.1974, 0.1974, 0.8293]], "relaxed_in": "r²SCAN+U (U = 1 eV on Cr)", "starting_structure": "a calculated one from the Alexandria database"}, "ground_state": {"method": "r²SCAN+U", "program": "dft", "energy_above_hull_meV_per_atom": 15}, "notes_on_the_results": {"notes": ["By their coarse meshes of k-points, the list's energies can be several meV off.", "Spins are opposed in half of the Cr–Cr pairs at 4.61 Å and in half at 5.61 Å. The spins form (100) layers 2.3 Å apart, two up and two down.", "This is the lowest state found from eight collinear starts. The list's distances and energies, per Cr, are from rougher runs with fewer k-points, on the structure relaxed from parallel spins. With the full k-points, and relaxed only where that promised a gain, this state lies 13.2 meV per Cr below parallel spins. Relaxing this order promised next to no gain, so its structure is the one to which the parallel start relaxed. The list leaves out the state without moments, which lies at +2292."]}}